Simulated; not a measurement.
{"formula": "LaZnSbS", "space_group": "R-3m", "property": "surface energy and work function", "of": {"face": "(1 0 -1 4)", "termination": "ZnS, with LaSb at 0.88 Å beneath it as cut"}, "method": {"name": "r²SCAN+rVV10 on a slab", "program": "dft", "known_error": "In our r²SCAN tests, work functions were 0.2 eV too low on average and up to 0.7 (37 faces of 16 crystals), and five elements' mean surface energies within 21% of measurement; compounds' are untested."}, "notes": ["The surface stress is rough: in our test on one face of a metal, it went from 0.8 to 1.9 N/m with the mesh and the thickness.", "The cut breaks 3.4 La–S (2.78 Å), 3.4 La–Sb (3.44 Å) and 3.4 Zn–Sb (2.74 Å) bonds per nm², for the two new faces together.", "The slab is bare and stoichiometric. A learned potential (PET-OMat) chose its cut and starting positions, from which r²SCAN+rVV10 relaxed it. A reconstruction may have been missed, and no other thickness was tried.", "The values leave out spin–orbit coupling."], "caution": "Some of these results are doubtful; see the notes after them.", "structure": {"cell": {"a": 4.583, "c": 35.09}, "sites": [["La", "6c", 0, 0, 0.1125], ["Zn", "6c", 0, 0, 0.304], ["Sb", "6c", 0, 0, 0.383], ["S", "6c", 0, 0, 0.1965]], "relaxed_in": "r²SCAN+rVV10", "starting_structure": "a calculated one from the Alexandria database", "slab": {"atoms": 24, "thickness_A": 10.8, "surface_cell": {"a": 4.58, "b": 12.84, "gamma": 90.0}}}, "values": {"surface_energy_J_per_m2": 0.5, "work_function_eV": null, "tensile_surface_stress_averaged_over_directions_N_per_m": 1.0, "outer_atoms_move_out_from_slab_middle_A": {"Zn": -0.87, "S": 0.27}}, "ground_state": {"method": "r²SCAN+rVV10", "program": "dft", "energy_above_hull_meV_per_atom": 66, "magnetic_order": "none"}, "notes_on_the_results": {"notes": ["The crystal has next to no gap, but the slab has one of 0.99 eV, and its Fermi level is taken at the middle of that. So its levels are unreliable, and aren't given as values.", "The remaining notes are on the crystal's structure and ground state.", "The ground state's bands, in r²SCAN+rVV10, touch or overlap only slightly, and that functional can close a real gap."]}, "run_times": {"this_property": ["The learned potential PET-OMat, first guess at the structure, which DFT may not use (8 atoms): 8 s on 4 vCPUs (Intel Xeon).", "The learned potential PET-OMat, screening and relaxations of candidate slabs, 3 runs (at most 112 atoms): from 33 s (1 face) to 2.9 min (13 faces) on 16 vCPUs (Intel Xeon), summing to 5.0 min.", "r²SCAN+rVV10 relaxation in a fixed cell, 4 runs (cell with vacuum): from 13 s (8 atoms, 64 k-points, 5 steps) to 2.1 min (24 atoms, 32 k-points, 9 steps) on 16 vCPUs, summing to 4.6 min.", "r²SCAN+rVV10 single point (8 atoms, 144 k-points, cell with vacuum): 20 s on 4 vCPUs (Intel Xeon).", "r²SCAN+rVV10 single point, 6 runs: from 16 s (8 atoms, 864 k-points) to 91 s (24 atoms, 60 k-points, cell with vacuum) on 16 vCPUs, summing to 4.3 min.", "r²SCAN+rVV10 single point with band energies (8 atoms, 144 k-points, bands at 12 k-points, cell with vacuum): 33 s on 4 vCPUs (Intel Xeon).", "r²SCAN+rVV10 single point with band energies, 3 runs (24 atoms, 60 k-points, bands at 18 k-points, cell with vacuum): 42 to 66 s each on 16 vCPUs (AMD EPYC), summing to 2.8 min.", "Together these used 4.5 vCPU-hours.", "These runs were for 4 cuts of its faces together."]}}